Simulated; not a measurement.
{"formula": "Ba4Zr3TiO12", "space_group": "I4mm", "property": "Pockels effect", "method": {"name": "r²SCAN perturbation theory for χ⁽²⁾, the Raman tensors, the Born charges and the vibrations at Γ, in a clamped cell at 0 K and at low optical frequency", "program": "The DFT code, with our own scripts for combining those by Veithen, Gonze and Ghosez's formula", "known_error": "In our tests of χ⁽²⁾, from which the electrons' part follows, on 17 crystals with gaps over 1.5 eV in r²SCAN, a main entry was typically 15% from the one measured with infrared light and at worst 3 times it, in NaNO₂, and small entries were far rougher."}, "notes": ["The electrons' response keeps r²SCAN's own gap, which is about 3.1 eV on its k-mesh, though a mesh can miss the band edges. The electrons' part of r doesn't rest on the vibrations, and is given for its own best directions.", "The remaining notes are on the crystal's structure and ground state.", "In a wide-gap oxide of Ti, V, Nb, Ta, Mo or W, the gap in r²SCAN is typically 0 to 15% below the measured edge of absorption, by our tests."], "values": {"largest_r_pm_per_V": null, "largest_n3r_pm_per_V": null, "largest_n3r_over_the_permittivity_along_the_field_pm_per_V": null, "largest_electrons_part_pm_per_V": 0.42, "refractive_indices_for_light_polarised": {"across c": 2.187, "along c": 2.176}}, "structure": {"cell": {"a": 8.302, "c": 8.323}, "sites": [["Ba", "8c", 0.2495, 0.2495, 0], ["Zr", "2a", 0, 0, 0.2465], ["Zr", "4b", 0, 0.5, 0.2521], ["Ti", "2a", 0, 0, 0.7446], ["O", "2a", 0, 0, -0.0012], ["O", "2a", 0, 0, 0.5141], ["O", "4b", 0, 0.5, 0.0032], ["O", "8d", 0.2421, 0, 0.7533], ["O", "8d", 0.25, 0, 0.2558]], "relaxed_in": "r²SCAN", "starting_structure": "an ordered model of a disordered alloy, made by putting other elements into a structure from the Materials Project or the Crystallography Open Database and relaxing it with the learned potential PET-OMat"}, "ground_state": {"method": "r²SCAN", "program": "dft", "energy_above_hull_meV_per_atom": 10, "magnetic_order": "none"}, "notes_on_the_results": {"notes": ["No r is given. A vibration at Γ is imaginary, at 68i cm⁻¹, so in r²SCAN the crystal would distort, unless zero-point motion or heat holds it. The ions' response is given only at a minimum. That vibration's kinetic energy is 43% O, 28% Zr and 25% Ti. Moving the atoms along the vibration at 68i cm⁻¹ would lower the space group to Cm, or further, depending on how its components are combined."]}, "run_times": {"this_property": ["r²SCAN DFPT Raman tensors and χ⁽²⁾ with their ground state (20 atoms, 3×3×3 k-mesh, 3×3×3 k-mesh for the density and further k-points of its own for the field's response): 2.2 min on 16 vCPUs (AMD EPYC).", "r²SCAN DFPT Γ-point phonons, permittivity and Born charges with their ground state (20 atoms, 32 k-points, 32-point k-mesh for the density and further k-points of its own for the field's response): 47 s on 16 vCPUs (AMD EPYC).", "Together these used 47 vCPU-minutes."]}}